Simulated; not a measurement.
{"formula": "CaPdP2O7", "space_group": "Imma", "property": "point defect", "of": {"defect": "Cl on O's site", "site": ["O", "16j", 0.2192, 0.1374, 0.4434]}, "method": {"name": "r²SCAN supercell at one k-point, searched from several starting structures in PBEsol, corrected for its size, and set against HSE06's band edges", "program": "VASP 6.6.1, with our DFT code for the band edges and the permittivity, our DFT code for the search for higher spins, and pydefect 0.10.1 for the correction"}, "caution": "Some of these results are doubtful; see the notes after them.", "structure": {"cell": {"a": 5.873, "b": 12.963, "c": 7.26}, "sites": [["Ca", "4a", 0, 0, 0], ["Pd", "4c", 0.25, 0.25, 0.25], ["P", "8h", 0, 0.1398, 0.5616], ["O", "4e", 0, 0.25, 0.6632], ["O", "8h", 0, 0.0574, 0.7031], ["O", "16j", 0.2192, 0.1374, 0.4434]], "relaxed_in": "r²SCAN", "starting_structure": "a calculated one from the Materials Cloud three-dimensional crystals database, as copied in the data set Massive Atomic Diversity"}, "values": {"host_band_gap_eV": 2.37, "stable_charges": null, "transition_levels": [{"charges": "+1/0", "above_valence_band_eV": null, "below_conduction_band_eV": null}, {"charges": "0/-1", "above_valence_band_eV": 1.6, "below_conduction_band_eV": 0.77}], "formation_energy_with_fermi_level_at_valence_band_top_eV": {"+1": null, "0": 3.09, "-1": 4.69}, "formation_energy_with_fermi_level_in_mid_gap_eV": 3.09, "growth_for_these_energies": {"favours_the_defect": "most", "chemical_potentials_from_elements_at_0_K_eV": {"Cl": -1.2, "O": -1.32}, "in_equilibrium_with": ["Cl₂ gas at 1000 K and 1 bar", "elemental Pd", "solid CaP₂O₆"]}, "unpaired_electrons": {"+1": 0, "0": 1, "-1": null}}, "ground_state": {"method": "r²SCAN", "program": "our DFT code", "energy_above_hull_meV_per_atom": 0, "magnetic_order": "none"}, "notes_on_the_results": {"notes": ["Charges from +1 to −1 were calculated, in a supercell of 110 atoms whose images lie 11.5 Å apart. There, at one mean-value k-point, away from Γ, VASP relaxed ten defect structures with PBEsol, and then, with r²SCAN, the best at each charge that the defect held. A relaxation stops, often at its first step in the second functional, once it is predicted to gain under 4 meV more in the first or 8 meV in the second, and that gain is counted. One that runs out of steps may have up to 50 meV left. The size correction (after Kumagai and Oba) uses a static permittivity of 6.6 to 15.7 by axis. Of three sites it is on the one that is lowest at a charge of +1, by 0.36 and 0.65 eV in PBEsol. Its other charges were started only there, and on another site its levels may differ.", "Aligned by the mean electrostatic potential, HSE06's valence-band top lies 0.99 eV below r²SCAN's, and its conduction-band bottom 0.66 eV above r²SCAN's, whose gap is 0.72 eV with the supercell's settings. Unless it is said below, a deep level stays put while those edges move, so its depth changes by that edge's shift.", "At a charge of +1, it has 1 P at 2.08 Å, 1 Pd at 2.27 Å and 1 Ca at 2.76 Å, where O had 1 P at 1.55 Å, 1 Pd at 2.03 Å and 1 Ca at 2.46 Å. At a charge of 0, with one unpaired electron and 75% of the atoms' spin on one Pd, it has 1 P at 2.04 Å, 1 Pd at 2.32 Å and 1 Ca at 2.76 Å, where O had 1 P at 1.55 Å, 1 Pd at 2.03 Å and 1 Ca at 2.46 Å. At a charge of −1, with two unpaired electrons and 74% of the atoms' spin on two Pd, it has 1 P at 2.05 Å, 1 Pd at 2.34 Å and 1 Ca at 2.76 Å, where O had 1 P at 1.55 Å, 1 Pd at 2.03 Å and 1 Ca at 2.46 Å.", "Where a closed shell's last filled and first empty orbitals lay close in energy and were at least partly localised, our DFT code relaxed it in r²SCAN both without spin and as a triplet. For the charge of +1, where they lay 0.43 eV apart, the triplet lies 1.09 eV higher than the closed shell once the spread carriers have moved with the band edges (0.10 eV higher before). For the charge of −1, where they lay 0.11 eV apart, the triplet was then relaxed in VASP too, and there it lies 1.76 eV lower than the closed shell once the spread carriers have moved with the band edges (0.44 eV lower before), and so takes its place. The same test on that triplet gave a quintet, which lies 0.88 eV higher than the triplet once the spread carriers have moved with the band edges (0.11 eV lower before). So the spin at −1 is unsure in r²SCAN. No state with opposed spins and no net moment was sought.", "The following capture's numbers are only for information, and aren't settled, since the energy of one of its two charges isn't. At a charge of +1 the defect can capture an electron from the conduction-band bottom, which frees 1.34 eV. The energy that the atoms then give to phonons is uncertain, since before they move the captured carrier may lie partly in a band, so it isn't given, and nor is what follows from it. Any error in HSE06's gap passes into these energies.", "At a charge of −1 the extra electrons spread widely from each of the search's usual starting structures that settled in PBEsol, whose conduction band lies too low. So two distorted starting structures were relaxed again at a k-point where that band lies 0.10 eV higher. None gave a settled structure with those electrons localised in the gap. The triplet at that charge comes from a separate test. A DX centre isn't ruled out.", "This method gives each carrier all of its band edge's move from r²SCAN to HSE06, or none of it, though a carrier may really take a part. Carriers that several atoms near the defect share are given none, which may leave the calculated state too low at a charge of +1. So the energy at a charge of +1 turns on that, and isn't settled. That leaves the list of stable charges and the level (+1/0) unsettled.", "These numbers aren't settled, and are only for information. The charges that came out stable are +1, 0 and −1. With the Fermi level at the valence-band top, the formation energy came out at 2.05 eV at a charge of +1. Counted from the valence-band top, the runs put the level (+1/0) at 1.04 eV.", "Cl₂ and O₂ are taken as no richer than at 1000 K and 1 bar, and all else is at 0 K. The supercell's shape and volume were held, and the strain around this Cl reaches its images, so the formation energies may be too high or too low.", "Each charge's spin was chosen at a k-point that splits degenerate levels, and in PBEsol unless another came close there or a triplet was run as above, so a higher one may be the true one. Only the nearest neighbours are listed, so longer bonds may be left out.", "The remaining notes are on the crystal's structure and ground state.", "In our tests on compounds of Rh, Ir, Pd, Pt or Au with oxygen or a halogen, so narrow a gap in r²SCAN was typically 45 to 65% narrower than HSE06's, which may itself be too wide."], "on_the_method": {"known_error": "Twenty donors' levels were 0.15 eV from measured ones on average, but the seven deeper than 0.1 eV were 0.4 off and the worst 1.4; formation energies were 0.5 eV off for Schottky and Frenkel pairs, nearly all in halides, and a like calculation of neutral oxygen vacancies was 0.8 eV off."}}, "run_times": {"this_property": ["Our DFT code, r²SCAN single point (22 atoms, 32 k-points): 9 s on 4 vCPUs (AMD EPYC).", "Our DFT code, HSE06 single point with band energies (22 atoms, 75 k-points, bands at 2 k-points): 2.6 min on 16 vCPUs (AMD EPYC).", "Our DFT code, r²SCAN single point with band energies (22 atoms, 75 k-points, bands at 4 k-points): 14 s on 4 vCPUs (AMD EPYC).", "Our DFT code, r²SCAN DFPT Γ-point phonons, permittivity and Born charges with their ground state (22 atoms, 135 k-points, further k-points of its own for the field's response): 3.1 min on 16 vCPUs (AMD EPYC).", "pydefect, finite-size charge corrections, 14 runs: 2 to 4 s each on 4 vCPUs, summing to 41 s.", "Our DFT code, r²SCAN relaxation of a supercell's atoms, to compare its spins, 6 runs (110 atoms, 1 k-point): from 2.5 min (3 steps) to 17 min (spin-polarised, 11 steps) on 4 vCPUs (Intel Xeon), summing to 53 min.", "Its runs, timed or not, include those on the perfect crystal, and any on an element, but not those behind its hull of competing phases."]}}